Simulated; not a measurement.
{"formula": "Ba8Ag2P", "space_group": "C2/m", "property": "Bader charges", "method": {"name": "r²SCAN, with Bader's analysis of the density", "program": "our DFT code", "known_error": "In our tests on over 100 crystals, our DFT code's and VASP's mean charges of an element differed by 0.01 e in the median, and by about 0.3 e at most, in perchlorates, where our DFT code's match a calculation with all the electrons."}, "notes": ["Sites are numbered by element in the order of the structure's list, and are given only where an element's atoms differ by 0.05 e or more.", "A Bader charge is not an oxidation state: in a salt it's usually smaller, and in an alloy it also counts how the atoms share the space.", "Our own script averages the atoms' charges, and gives any maximum of the density on a bond between two like atoms of a non-metal or metalloid to those atoms.", "Electrons between the atoms, as in an electride, count as an atom's unless the density has a maximum there.", "The remaining notes are on the crystal's structure and ground state.", "r²SCAN can give a metal moments that are too large, or that the real one lacks, and can choose the wrong order."], "structure": {"cell": {"a": 21.832, "b": 4.458, "c": 11.767, "beta": 93.14}, "sites": [["Ba", "4i", 0.0976, 0, 0.5437], ["Ba", "4i", 0.1448, 0, 0.9681], ["Ba", "4i", 0.2709, 0, 0.6923], ["Ba", "4i", 0.4842, 0, 0.8115], ["Ag", "4i", 0.3468, 0, 0.2553], ["P", "2a", 0, 0, 0]], "relaxed_in": "r²SCAN", "starting_structure": "a calculated one from the Alexandria database"}, "values": {"mean_charges_e": {"Ba": 0.68, "Ag": -1.74, "P": -1.93}, "charges_of_unlike_sites_e": {"Ba1": 0.32, "Ba2": 0.93, "Ba3": 0.39, "Ba4": 1.06}, "mean_basin_volumes_Å3": {"Ba": 52.0, "Ag": 56.3, "P": 43.4}}, "ground_state": {"method": "r²SCAN", "program": "our DFT code", "energy_above_hull_meV_per_atom": 26, "magnetic_order": "antiferromagnetic"}, "run_times": {"this_property": ["Our DFT code, r²SCAN single point with Bader charges (11 atoms, 150 k-points, spin-polarised): 13 min on 16 vCPUs (AMD EPYC)."]}}